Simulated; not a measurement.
{"formula": "LuBiO4", "space_group": "P2/c", "property": "Seebeck coefficient against doping and temperature", "of": {"carriers": "holes"}, "method": {"name": "Boltzmann equation at a constant relaxation time, on HSE06's bands with spin–orbit coupling", "program": "The DFT code and BoltzTraP2 26.3.1", "known_error": "In our tests on 16 doped crystals with gaps under 1 eV in r²SCAN, it missed 66 measured coefficients by 20 μV/K in the median, and nine in ten by under 70. Our tests had bands that were fitted to HSE06's levels at fewer k-points."}, "notes": ["Each mass is that of one parabolic band with as many holes and the same conductivity or Seebeck coefficient.", "The values without an axis are for grains of all orientations side by side. In so low a symmetry the axes are the conductivity's principal ones, which are found anew at each doping and temperature.", "While one sign of carrier conducts, the coefficient depends on how the relaxation time changes with energy, and not on its length. The second set of values has scattering in proportion to the density of states, which in doped crystals missed measurements by more, nearly always falling short, and sometimes had the wrong sign.", "Doping only moves the Fermi level in the static crystal's bands, which is crude at 10²¹ per cm³. Phonon drag and polarons are left out, and whether the crystal can be so doped or so heated isn't calculated."], "caution": "Some of these results are doubtful; see the notes after them.", "structure": {"cell": {"a": 5.184, "b": 5.415, "c": 5.404, "beta": 92.38}, "sites": [["Lu", "2e", 0, 0.2413, 0.25], ["Bi", "2f", 0.5, 0.7318, 0.25], ["O", "4g", 0.2424, 0.0502, 0.5575], ["O", "4g", 0.2463, 0.4542, -0.0341]], "relaxed_in": "r²SCAN", "starting_structure": "a calculated one, made by putting other elements into a structure from the Materials Project or the Crystallography Open Database and relaxing it with the learned potential PET-OMat"}, "values": {"net_doping_per_cm3": [1e+18, 1e+19, 1e+20, 1e+21], "seebeck_coefficient_microvolt_per_K": {"300 K": [678, 480, 287, 124], "600 K": [795, 597, 400, 216], "900 K": [864, 665, 468, 276]}, "seebeck_coefficient_with_scattering_by_density_of_states_microvolt_per_K": {"300 K": [601, 403, 213, 61], "600 K": [710, 512, 316, 136], "900 K": [780, 582, 385, 197]}, "seebeck_coefficient_by_axis_microvolt_per_K": {"best conducting": {"300 K": [674, 476, 283, 119], "600 K": [781, 583, 386, 201], "900 K": [840, 641, 443, 251]}, "second": {"300 K": [684, 486, 294, 127], "600 K": [799, 601, 404, 219], "900 K": [872, 674, 476, 285]}, "third": {"300 K": [698, 501, 314, 189], "600 K": [895, 697, 501, 315], "900 K": [960, 762, 564, 367]}}, "conductivity_over_relaxation_time_1e18_per_ohm_m_s": {"300 K": [0.0098, 0.098, 0.95, 7.9], "600 K": [0.0072, 0.072, 0.72, 6.6], "900 K": [0.006, 0.06, 0.59, 5.7]}, "conductivity_over_relaxation_time_by_axis_1e18_per_ohm_m_s": {"best conducting": {"300 K": [0.021, 0.21, 2.0, 16], "600 K": [0.015, 0.14, 1.4, 13], "900 K": [0.011, 0.11, 1.1, 10]}, "second": {"300 K": [0.0071, 0.071, 0.7, 6.1], "600 K": [0.0055, 0.055, 0.54, 5.0], "900 K": [0.0047, 0.047, 0.46, 4.5]}, "third": {"300 K": [0.0014, 0.014, 0.13, 1.3], "600 K": [0.0017, 0.017, 0.17, 1.9], "900 K": [0.0023, 0.023, 0.23, 2.4]}}, "fermi_level_below_the_valence_band_top_eV": {"300 K": [-0.14, -0.08, -0.01, 0.07], "600 K": [-0.35, -0.23, -0.11, 0.03], "900 K": [-0.58, -0.4, -0.22, -0.04]}, "conductivity_mass_in_electron_masses": {"300 K": [2.9, 2.9, 3.0, 3.6], "600 K": [3.9, 3.9, 3.9, 4.3], "900 K": [4.7, 4.7, 4.7, 5.0]}, "seebeck_mass_in_electron_masses": {"300 K": [4.2, 4.2, 4.3, 4.7], "600 K": [5.2, 5.2, 5.2, 5.5], "900 K": [5.9, 5.9, 5.9, 6.0]}, "highest_power_factor_over_relaxation_time_1e10_W_per_m_K2_s": {"300 K": 12, "600 K": 31, "900 K": 43}, "doping_at_that_power_factor_per_cm3": {"300 K": 9e+20, "600 K": 1e+21, "900 K": 1e+21}, "seebeck_coefficient_at_that_power_factor_microvolt_per_K": {"300 K": 131, "600 K": 216, "900 K": 276}, "gap_of_these_bands_eV": 2.06}, "ground_state": {"method": "r²SCAN", "program": "dft", "energy_above_hull_meV_per_atom": 0, "magnetic_order": "none"}, "notes_on_the_results": {"notes": ["HSE06's levels were calculated at every k-point. A rough fit to them, from r²SCAN's bands, served only to choose the first of those k-points.", "The bands have a gap of 2.06 eV, against a gap of 0.94 eV in r²SCAN with spin–orbit coupling.", "Within 0.3 eV of their top, the valence bands have maxima at the zone-boundary point k = (0, 0.5, 0) (one valley), at the zone-boundary point k = (0, 0, 0.5) (one valley, 0.12 eV lower), at Γ (one valley, 0.22 eV lower), at a point near k = (0.21, 0, −0.03) (2 valleys, 0.26 eV lower) and further off at other points. Here k is in the reciprocal axes of the conventional cell. Valleys with a barrier of under 15 meV between them count as one. Where two bands cross, the interpolation can make the crossing look like a valley.", "The sums count the calculated bands' states within 1.2 eV of the band edges, with BoltzTraP2's limit on the Fermi function's argument (fd._FD_XMAX) set to 60. For the second set, our script finds the mean squared velocity at each energy in bins of 0.005 meV, on up to eight randomly shifted k-meshes.", "BoltzTraP2 interpolated the bands from 255 k-points that symmetry leaves distinct, and misses further points near the edges by about 2 meV. As a check, the sums were repeated with those further points in the interpolation, with other random shifts. That changes the given tables of Seebeck coefficients and conductivities by 2% or less, with a coefficient's size taken as at least 86 μV/K and at most 500.", "The highest power factor is sought among the dopings of 10¹⁷ to 10²¹ per cm³ that give the coefficient the carriers' own sign, and leave the Fermi level within 0.5 eV of the gap. At 600 and 900 K it is still rising at one of those limits.", "The remaining notes are on the crystal's structure and ground state.", "At its size, the gap in r²SCAN is typically 20 to 40% too narrow, by our tests, and can be under half the real one."]}, "run_times": {"this_property": ["r²SCAN+SOC single point with band energies, 6 runs (12 atoms, 126 k-points): from 17 s (bands at 11 k-points) to 56 s (bands at 86 k-points) on 16 vCPUs (Intel Xeon), summing to 3.7 min.", "Gaussian-process model of a hybrid's correction to the bands, 5 runs: 2 to 5 s each on 4 vCPUs (AMD EPYC), summing to 16 s.", "HSE06+SOC single point with band energies, 4 runs (12 atoms, 24 k-points, light settings): from 65 s (bands at 12 k-points) to 2.6 min (bands at 18 k-points) on 16 vCPUs (Intel Xeon), summing to 7.3 min.", "HSE06+SOC single point with band energies, 4 runs (12 atoms, 24 k-points, light settings): from 3.5 min (bands at 33 k-points) to 14 min (bands at 103 k-points) on 16 vCPUs (Intel Xeon), summing to 42 min.", "BoltzTraP2, band interpolation and Boltzmann transport, 2 runs (12 atoms, 11 bands): 45 s (287 irreducible k-points) and 49 s (255 irreducible k-points) on 4 vCPUs (Intel Xeon).", "BoltzTraP2, band interpolation and search for valleys (12 atoms, 11 bands, 255 irreducible k-points): 9 s on 4 vCPUs (Intel Xeon).", "Together these used 14 vCPU-hours."]}}